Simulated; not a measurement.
{"formula": "TlSr3RhO6", "space_group": "R-3c", "property": "electric field gradients and quadrupole couplings", "method": {"name": "r²SCAN", "program": "dft", "known_error": "In our tests on 74 crystals, 83 quadrupole couplings of various elements lay typically 10% from the measured ones, and within 25% four times in five, though small ones can be far off."}, "notes": ["The gradients are for atoms at rest. Vzz is the tensor's principal value of largest size. A coupling is the size of eQVzz/h, for the isotope's tabulated quadrupole moment Q (Stone, IAEA, INDC(NDS)-0833, 2021).", "Spin–orbit coupling is left out, which can move the gradients at and beside Tl. In our tests it moved some heavy elements' by next to nothing, and Bi's in Bi₂Se₃ by over half.", "We haven't compared a gradient at Tl with measurement, so the known error doesn't cover it."], "caution": "The crystal's structure or ground state is in some doubt; see the notes after the results.", "structure": {"cell": {"a": 9.594, "c": 11.82}, "sites": [["Tl", "6a", 0, 0, 0.25], ["Sr", "18e", 0.3675, 0, 0.25], ["Rh", "6b", 0, 0, 0], ["O", "36f", 0.0206, 0.1774, 0.3917]], "relaxed_in": "r²SCAN", "starting_structure": "a guess, made by putting other elements into another crystal's structure, and relaxing or resizing it with learned potentials"}, "values": {"sites": {"Tl": {"Vzz_1e21_V_per_m2": -19.4, "asymmetry": 0.0}, "Sr": {"Vzz_1e21_V_per_m2": 4.0, "asymmetry": 0.67, "isotope": "87Sr", "quadrupole_coupling_size_MHz": 29.5, "highest_NQR_line_MHz": 4.73}, "Rh": {"Vzz_1e21_V_per_m2": 4.89, "asymmetry": 0.0}, "O": {"Vzz_1e21_V_per_m2": -7.55, "asymmetry": 0.47, "Vzz_axis": "at right angles to c", "isotope": "17O", "quadrupole_coupling_size_MHz": 4.68, "highest_NQR_line_MHz": 1.35}}}, "ground_state": {"method": "r²SCAN", "program": "dft", "energy_above_hull_meV_per_atom": 0, "magnetic_order": "none"}, "notes_on_the_results": {"notes": ["By Löwdin's projections, O's p orbital along the axis of Vzz holds 1.77 electrons, and the two across it 1.58 each on average. These counts move charge from anions to cations, so they compare only between sites with like neighbours, and to about 0.03 electron. In our tests an imbalance of under 0.2 electron followed the gradient poorly.", "The remaining notes are on the crystal's structure and ground state.", "In our tests on compounds of Rh, Ir, Pd, Pt or Au with oxygen or a halogen, so narrow a gap in r²SCAN was typically 45 to 65% narrower than HSE06's, which may itself be too wide."]}, "run_times": {"this_property": ["r²SCAN single point with electric field gradients (22 atoms, 128 k-points): 26 s on 4 vCPUs (Intel Xeon).", "r²SCAN single point (22 atoms, 128 k-points): 55 s on 4 vCPUs (Intel Xeon).", "Together these used 5.4 vCPU-minutes."]}}